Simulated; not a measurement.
{"formula": "CuZn2InS4", "space_group": "I-42m", "property": "point defect", "of": {"defect": "N on S's site"}, "method": {"name": "DD-RSH-CAM supercell at one k-point, with the atoms held where r²SCAN left them after a search in PBEsol, and corrected for its size", "program": "VASP 6.6.1, with our DFT code for the band gap and the permittivities, and pydefect 0.10.1 for the correction", "known_error": "Four deep acceptors' levels were 0.4 to 1.2 eV deeper than measured."}, "notes": ["Charges from +1 to −1 were calculated, in a supercell of 48 atoms whose images lie 10.2 Å apart. There, at one mean-value k-point, away from Γ, VASP relaxed ten defect structures with PBEsol, and then, with r²SCAN, the best at each charge that the defect held. A relaxation stops, often at its first step in the second functional, once it is predicted to gain under 4 meV more in the first or 8 meV in the second, and that gain is counted. One that runs out of steps may have up to 50 meV left. The size correction (after Kumagai and Oba) uses a static permittivity of 9.5 to 9.8 by axis.", "Only the nearest neighbours are listed, so longer bonds may be left out.", "The remaining notes are on the crystal's structure and ground state.", "r²SCAN puts Cu's and Ag's filled d levels too high, so such a compound's gap is typically 0.6 to 1.1 eV too narrow, and can close."], "values": {"host_band_gap_eV": 2.71, "further_charges_may_be_stable": true}, "structure": {"cell": {"a": 5.454, "c": 10.958}, "sites": [["Cu", "2a", 0, 0, 0], ["Zn", "4d", 0, 0.5, 0.25], ["In", "2b", 0, 0, 0.5], ["S", "8i", 0.2362, 0.2362, 0.1286]], "relaxed_in": "r²SCAN", "starting_structure": "a calculated one from the Materials Project"}, "ground_state": {"method": "r²SCAN", "program": "our DFT code", "energy_above_hull_meV_per_atom": 5, "magnetic_order": "none"}, "notes_on_the_results": {"notes": ["VASP then ran DD-RSH-CAM on three of the defect's structures and on the perfect cell, with the atoms held. Those are the states that were stable in r²SCAN or might become so, and the hybrid hasn't tested any other charge. The valence-band top is the perfect cell's highest level, moved by r²SCAN's step from its k-point to the true top, and the gap of 2.7 eV is DD-RSH-CAM's by our DFT code. DD-RSH-CAM's share of exact exchange falls from 100% at short range to 15% at long range, which is the inverse of the crystal's electronic permittivity, and is half way between at 0.4 Å. In our tests DD-RSH-CAM gives Cu₂O its measured gap, but makes those of CuCl, CuBr and CuI 0.5 to 0.8 eV too wide.", "As the Fermi level rises through the gap, the defect's charge goes from 0 to −1. (0/−1) lies 1.88 eV above the valence-band top and 0.83 eV below the conduction-band bottom. No positive state was found to be stable in the gap (but no starting structure put a second hole into the first one's distortion).", "Counting from the valence-band top, the study from r²SCAN's energies, in HSE06's gap of 2.0 eV, has (0/−1) at 0.59 eV. That puts (0/−1) 1.45 eV below HSE06's conduction-band bottom. That study's energy at a charge of 0 isn't plain r²SCAN's, whose self-interaction tends to spread a carrier. The trapped hole's energy is taken from its orbital, as calculated in the same structure without that carrier.", "At a charge of −1, it has 2 Zn at 1.96 Å, 1 Cu at 1.98 Å and 1 In at 2.10 Å, where S had 1 Cu at 2.30 Å, 2 Zn at 2.34 Å and 1 In at 2.48 Å. At a charge of 0, with one unpaired electron and 90% of the atoms' spin on one Cu, it has 1 Cu at 1.96 Å, 2 Zn at 1.99 Å and 1 In at 2.13 Å, where S had 1 Cu at 2.30 Å, 2 Zn at 2.34 Å and 1 In at 2.48 Å.", "With self-interaction taken out, the study in r²SCAN traps a hole 0.59 eV from the valence-band top, at a charge of 0. Methods can differ by half an eV or more on such a carrier, even on one structure."]}, "run_times": {"this_property": ["Our DFT code, r²SCAN DFPT permittivity and Born charges with their ground state (8 atoms, 147 k-points, further k-points of its own for the field's response): 15 s on 16 vCPUs (AMD EPYC).", "Our DFT code, RPA@r²SCAN dielectric matrix at one q-point with its ground state (8 atoms, 4 k-points, 680 empty bands, 150 eV screening cutoff): 13 s on 16 vCPUs (Intel Xeon).", "Our DFT code, DD-RSH-CAM single point (8 atoms, 5×5×5 k-mesh): 51 s on 16 vCPUs (AMD EPYC).", "Our DFT code, r²SCAN single point (8 atoms, 75 k-points): 5 s on 4 vCPUs (Intel Xeon 6975P-C).", "Our DFT code, HSE06 single point (8 atoms, 5×5×5 k-mesh): 33 s on 16 vCPUs (AMD EPYC).", "Our DFT code, r²SCAN single point with band energies (8 atoms, 147 k-points, bands at 4 k-points): 5 s on 4 vCPUs (Intel Xeon 6975P-C).", "Our DFT code, r²SCAN DFPT Γ-point phonons, permittivity and Born charges with their ground state (8 atoms, 147 k-points, further k-points of its own for the field's response): 79 s on 4 vCPUs (Intel Xeon 6975P-C).", "pydefect, finite-size charge corrections, 15 runs: 2 to 4 s each on 4 vCPUs, summing to 33 s.", "Its runs, timed or not, include those on the perfect crystal, and the semilocal search for the defect's structures."]}}